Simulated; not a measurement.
{"step": "CH3C(CH3)NH* → CH3C(CH3)N* + H*", "face": "Mo(111)", "about": "Part of a network of reactions for the thermal atomic layer deposition of Mo on itself. The slab was cut from the crystal at rev-vdW-DF2's lattice (a = 3.149 Å), and is 9.7 Å thick, with its lowest 50% of atoms held. In rev-vdW-DF2 its surface energy is 8% above that of the lowest face that was tried, (110). In rev-vdW-DF2's tests of this slab with Cl, CO and an adatom, a finer k-mesh than the energies' moved an energy of adsorption by up to 0.03 eV (1.5%), a wider cell (where the site was the same) by 0.010 eV (0.6%), and more held layers by 0.06 eV (3.7%), where the percentages are of those energies' mean size.", "method": "Plane-wave PAW DFT in our DFT code. rev-vdW-DF2 made the structures and vibrations, from starts that learned potentials proposed, and r²SCAN+rVV10, optB88-vdW and RPBE are single points on those structures. optB88-vdW is close kin to rev-vdW-DF2, so their agreement shows little, and RPBE has no dispersion, so it binds large fragments too weakly. A star marks what is adsorbed. Each fragment is alone in its cell on a clean face, where a film that grows is crowded and rough. Energies are electronic, with no zero-point energy unless they say so. The slab is Mo84, with its lowest 42 atoms held, in a cell of 1.20 nm² by 27.5 Å, with a dipole correction. Its k-mesh is 2×2 shifted for structures and 3×3 shifted for energies, which are extrapolated from a Gaussian smearing of 0.2 eV. Each energy had a search for lower electronic states. rev-vdW-DF2's also tested for a magnet, and the other methods have spin only where it found one. Wavenumbers are with the slab held still, so by the reduced mass the stretch of a bond to one of its atoms is too low, by up to about half where that atom is much the lighter. Reactants and products are each at their lowest found, and apart, from runs that aren't among those timed here. Free molecules and solids were relaxed in rev-vdW-DF2 too, in cells and meshes of their own, and each method has one cutoff for them and the slab. Atoms count as bonded within 1.22 times the sum of their covalent radii plus 0.1 Å, and hollows of different stacking aren't told apart.", "search": "The learned potential PET-MAD began 18 scans and 40 guesses with the bonds half made, and refined the lowest, which it also tried at 24 other places. Another learned potential climbed from 32 copies of the lowest tops. DFT tried 4 of the lowest paths, and a lower one may exist. Moves between sites and conformers are taken to be faster than the step. One calculator jumped between all these structures, which is the likely cause of any warning on its trajectory's energy.", "known_errors": ["Against 15 barriers of small molecules on Ru, Rh, Ir and NiAl, derived from measurements (three are those of functionals that match molecular beams, one of them RPBE), the mean absolute error was 0.41 eV (46% of the mean size) in rev-vdW-DF2, 0.50 (55%) in r²SCAN+rVV10, 0.35 (39%) in optB88-vdW and 0.16 (18%) in RPBE. On average rev-vdW-DF2 put the 7 from the gas 0.56 eV (77%) too low, the 5 splittings on the surface 0.29 eV (31%) too low and the 3 recombinations 0.28 eV (22%) too high. In rev-vdW-DF2, 29 differences between them of over 0.2 eV (0.87 on average) were 58% off, and 86% had the right sign. So rev-vdW-DF2 missed our pass mark (0.2 eV and 25%, with differences under 50% off and 85% right in sign). RPBE met it. Trends between faces are barely tested. No measured case had a halogen, a precursor or a large ligand, or was on Mo or a silicide.", "A random 162 steps were searched again on PET-MAD alone, about three times as hard and from another seed. In rev-vdW-DF2 its top was over 0.1 eV lower (about 14% of a typical barrier) in 24, and that much higher in 11. Only 10 of the lower ones were converged saddles that lead to the products, and those were at most 0.5 eV lower.", "As a test of the program alone, VASP made r²SCAN+rVV10 single points on the same structures for 1099 steps of smaller fragments without spin. Its barriers differed from our DFT code's by a mean 0.004 eV (0.6% of their mean size), and by at most 0.03."], "outcome": "The top is a saddle that was converged on DFT's forces, with a negative curvature along its mode. DFT relaxations from its two sides gave the structures before and after it. Those could stop at 0.05 eV/Å, so either may be a shelf and no true minimum.", "top_above_the_reactants_eV": {"rev-vdW-DF2": 0.98, "r²SCAN+rVV10": 1.07, "optB88-vdW": 1.05, "RPBE": 0.99, "range": "0.09 eV, 9% of their mean size (0.09 eV without RPBE)"}, "top_above_the_free_molecule_eV": {"rev-vdW-DF2": -1.11, "r²SCAN+rVV10": -1.26, "optB88-vdW": -1.01, "RPBE": 0.15, "range": "1.41 eV, 160% of their mean size (0.25 eV without RPBE)", "signs": "differ, but only by RPBE's"}, "reaction_energy_eV": {"rev-vdW-DF2": -0.42, "r²SCAN+rVV10": -0.42, "optB88-vdW": -0.41, "RPBE": -0.35, "range": "0.07 eV, 18% of their mean size (0.01 eV without RPBE)", "signs": "agree"}, "rates": {"about": "By transition-state theory, at kT/h over the highest in free energy of the top and the two sides, with no tunnelling, diffusion or count of equivalent paths. Where two fragments meet, a constant is per site, and is to be multiplied by both coverages. The adsorbate's atoms vibrate harmonically on a rigid slab, with imaginary modes and those under 50 cm⁻¹ raised to that, which understates the entropy of what is loosely bound.", "°C": [200, 300, 400], "forward": {"rev-vdW-DF2_zero_point_change_to_the_top_eV": -0.18, "rev-vdW-DF2_prefactor_over_the_top_at_300_°C_per_s": "1.5e+13", "log10_rate_constant_per_s": {"rev-vdW-DF2": [4.6, 6.2, 7.3], "r²SCAN+rVV10": [3.6, 5.4, 6.6], "optB88-vdW": [3.9, 5.6, 6.8], "RPBE": [4.6, 6.1, 7.2], "range": [1.0, 0.8, 0.7], "range_without_RPBE": [1.0, 0.8, 0.7]}}, "backward": {"rev-vdW-DF2_zero_point_change_to_the_top_eV": -0.05, "rev-vdW-DF2_prefactor_over_the_top_at_300_°C_per_s": "8.3e+12", "log10_rate_constant_per_s": {"rev-vdW-DF2": [-1.5, 1.1, 2.8], "r²SCAN+rVV10": [-2.6, 0.2, 2.1], "optB88-vdW": [-2.2, 0.5, 2.4], "RPBE": [-0.9, 1.6, 3.3], "range": [1.7, 1.4, 1.2], "range_without_RPBE": [1.1, 0.9, 0.7]}}, "from_the_gas": {"about": "Of an ideal gas that is trapped at every collision, and then either leaves or takes this step, on 15 sites a nm².", "collisions_per_site_and_s_at_10_Pa": [11000.0, 9700.0, 9000.0], "log10_chance_per_collision": {"rev-vdW-DF2": [0.0, 0.0, 0.0], "r²SCAN+rVV10": [0.0, 0.0, 0.0], "optB88-vdW": [0.0, 0.0, 0.0], "RPBE": [-4.7, -4.7, -4.6], "range": [4.7, 4.7, 4.6], "range_without_RPBE": [0.0, 0.0, 0.0]}}}, "in_rev-vdW-DF2": {"apart": {"CH3C(CH3)NH*": "C to 2 Mo; C to 1 Mo; N to 2 Mo", "CH3C(CH3)N*": "C to 1 Mo; N to 4 Mo", "H*": "H to 2 Mo"}, "along_the_path": {"before": {"eV_against_the_top_on_the_structures_mesh": -0.61, "parting_N10–H11_Å": 1.03, "bonded": "C to 1 Mo; N to 2 Mo"}, "top": {"eV_against_the_top_on_the_structures_mesh": 0.0, "parting_N10–H11_Å": 1.36, "bonded": "C to 1 Mo (×2); H to 1 Mo (×2); N to 3 Mo"}, "after": {"eV_against_the_top_on_the_structures_mesh": -1.29, "parting_N10–H11_Å": 3.5, "bonded": "C to 1 Mo (×2); H to 1 Mo; N to 3 Mo; H to 2 Mo"}}, "at_the_top": {"bonds_to_the_slab_Å": {"C1–Mo(s)": [2.59], "H4–Mo(s)": [2.15], "C5–Mo(s)": [2.25], "N10–Mo(s)": [2.13, 2.23, 2.37], "H11–Mo(s)": [1.98]}, "own_bonds_Å": {"C1–H4": 1.14, "C1–C5": 1.51, "C5–C6": 1.5, "C5–N10": 1.38}, "bader_charge_e": -0.88, "bader_charges_e": {"C1": -0.04, "C5": 0.25, "C6": 0.03, "N10": -1.19}, "work_function_eV": {"clean": 4.27, "with_it": 3.8}, "d_band_centre_of_the_bonded_atoms_when_clean_eV": -0.13, "largest_move_of_a_slab_atom_Å": 0.23, "wavenumbers_cm-1": "1263i 82 126 133 180 197 224 243 268 406 436 543 731 784 934 949 990 1023 1173 1255 1281 1336 1345 1377 1401 1420 1467 2500 2881 2905 2928 3014 3019", "structure_Å": "C1 0.00 0.00 2.48; H2 -1.01 -0.41 2.67; H3 0.40 0.47 3.39; H4 -0.21 0.85 1.75; C5 0.96 -1.05 1.96; C6 2.02 -1.56 2.90; H7 2.75 -2.19 2.36; H8 2.56 -0.73 3.38; H9 1.57 -2.19 3.69; N10 0.48 -1.88 0.97; H11 1.57 -2.58 0.54; Mo(s) 1.08 0.25 0.13; Mo(s) -0.83 -1.51 -0.67; Mo(s) 0.17 -3.90 0.05"}}, "notes": ["No barrier was sought between the gas and its adsorbed state."], "run_times": ["a search for a fragment's poses with the learned potential PET-MAD (95 atoms): 912 s on 16 vCPUs (Intel Xeon).", "a search for a step's saddles with the learned potential PET-MAD (95 atoms): 592 s on 16 vCPUs (Intel Xeon).", "rev-vdW-DF2 search for a saddle and its ends in our DFT code, with the learned potential PET-MAD choosing the steps, 2 runs (95 atoms): 1,436 to 1,980 s each on 16 vCPUs (Intel Xeon).", "rev-vdW-DF2 relaxation of a slab in our DFT code (84 atoms): 71 s on 16 vCPUs (Intel Xeon).", "rev-vdW-DF2 single point on a slab in our DFT code, with a search for lower electronic states, 3 runs (84 to 95 atoms): 73 to 733 s each on 16 vCPUs (AMD EPYC, Intel Xeon).", "r²SCAN+rVV10 single point on a slab in our DFT code, with a search for lower electronic states, 2 runs (84 to 95 atoms): 220 to 434 s each on 16 vCPUs (AMD EPYC).", "optB88-vdW single point on a slab in our DFT code, with a search for lower electronic states, 2 runs (84 to 95 atoms): 70 to 89 s each on 16 vCPUs (AMD EPYC).", "RPBE single point on a slab in our DFT code, with a search for lower electronic states, 2 runs (84 to 95 atoms): 80 to 101 s each on 16 vCPUs (AMD EPYC, Intel Xeon).", "searches for saddles and their ends with a learned potential, and not DFT (95 atoms): 19 s on one shared H100.", "rev-vdW-DF2 force constants of an adsorbate by finite differences in our DFT code, 2 runs (95 atoms): 1,211 to 4,236 s each on 16 vCPUs (Intel Xeon)."]}